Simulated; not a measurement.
{"formula": "PbAuF5", "space_group": "C2/c", "property": "orbital make-up of the electronic states", "method": {"name": "r²SCAN+rVV10, with Löwdin's projections of the states", "program": "our DFT code", "known_error": "In our tests on 61 crystals, our DFT code and VASP agreed within 0.05 eV on a centre and 1 point on a share nine times in ten, but another choice of orbitals often changes a share by 10 to 60% of itself, and typically moves a centre by 0.1 eV, or by 0.3 for an early metal's d and 0.7 for a metal's p."}, "notes": ["Our DFT code projects the states on free atoms' orbitals, made orthogonal by Löwdin's method, and our own script averages over energy, so counts and shares are approximate.", "A shell's centre is the mean energy of the middle 80% of its filled states, over all its element's atoms, and its marks are the means around their 10% and 90% points. Its count includes its share of the bonds, so a formally empty shell has one too.", "What a shell has below the lowest energy that is counted, as in the 2s bands of N, O and F, is left out, so its count can be short.", "Energies are from the valence-band top, and states are counted down to −12 eV, or −17 for Pb 6s. A shell may have gaps between its marks, so its centre is a mean and needn't be a level. Weight in a distant band can pull a mark far out, and the centre too.", "The shares of the highest filled and the lowest empty state are means over any states that are degenerate with them. Those within 0.3 eV can differ, since a flatter band nearby can outweigh that state.", "The rest of the states lies in shells that aren't named, such as most elements' outer s, or in no orbital, as between the atoms. Most metals' empty p shells aren't projected on, so their neighbours' counts and shares take in part of that weight.", "These states are calculated without spin–orbit coupling, which would split Au 5d and Pb 6p.", "The remaining notes are on the crystal's structure and ground state.", "In our tests on compounds of Rh, Ir, Pd, Pt or Au with oxygen or a halogen, the gap in r²SCAN+rVV10 was typically 30 to 50% narrower than HSE06's, which may itself be too wide."], "structure": {"cell": {"a": 7.277, "b": 10.111, "c": 6.421, "beta": 100.1}, "sites": [["Pb", "4e", 0, 0.3453, 0.25], ["Au", "4a", 0, 0, 0], ["F", "4b", 0, 0.5, 0], ["F", "8f", 0.1813, 0.1225, 0.146], ["F", "8f", 0.1514, 0.149, 0.6162]], "relaxed_in": "r²SCAN+rVV10", "starting_structure": "a calculated one from the Alexandria database"}, "values": {"filled_shells": {"Pb 6s": {"electrons_per_atom": 1.9, "centre_eV": -4.41, "lower_mark_eV": -7.4, "upper_mark_eV": -0.4}, "Pb 6p": {"electrons_per_atom": 0.6, "centre_eV": -3.26, "lower_mark_eV": -5.8, "upper_mark_eV": -1.0}, "Au 5d": {"electrons_per_atom": 8.7, "centre_eV": -3.81, "lower_mark_eV": -6.7, "upper_mark_eV": -1.3}, "F 2p": {"electrons_per_atom": 5.5, "centre_eV": -3.36, "lower_mark_eV": -6.2, "upper_mark_eV": -1.5}}, "shares_within_0.3_eV_of_the_valence_band_top_percent": {"F 2p": 54, "Pb 6s": 31, "Au 5d": 7, "Pb 6p": 6, "the rest": 2}, "shares_within_0.3_eV_of_the_conduction_band_bottom_percent": {"Au 5d": 48, "F 2p": 43, "Pb 6p": 3, "the rest": 5}, "shares_of_the_highest_filled_state_percent": {"F 2p": 54, "Pb 6s": 34, "Pb 6p": 6, "Au 5d": 5, "the rest": 1}, "shares_of_the_lowest_empty_state_percent": {"Au 5d": 49, "F 2p": 39, "Pb 6p": 6, "the rest": 6}}, "ground_state": {"method": "r²SCAN+rVV10", "program": "our DFT code", "energy_above_hull_meV_per_atom": 41, "magnetic_order": "none"}, "run_times": {"this_property": ["Our DFT code, r²SCAN+rVV10 single point with density of states (14 atoms, 100 k-points, 900-point k-mesh for the density of states): 43 s on 16 vCPUs (Intel Xeon)."]}}